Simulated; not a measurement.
{"formula": "CaMgSi2P4", "space_group": "I-4", "property": "band gap", "method": {"name": "HSE06, without phonons or spin–orbit coupling, but for the values that name the coupling", "program": "dft", "known_error": "In our tests on 150 semiconductors to which it gave 1 to 4 eV, HSE06 missed the measured gap by 0.3 eV on average, and was up to about 1 eV too narrow in ionic ones."}, "notes": ["HSE06's band edges were sought on its k-mesh, at points where the ground state's bands lie at or near their edges, and where its own levels pointed to a narrower gap. So a place that symmetry doesn't fix is usually taken from those bands, and is only rough.", "Coordinates of k are in the reciprocal axes of the conventional cell."], "structure": {"cell": {"a": 6.256, "c": 8.685}, "sites": [["Ca", "2a", 0, 0, 0], ["Mg", "2c", 0, 0.5, 0.25], ["Si", "2b", 0, 0, 0.5], ["Si", "2d", 0, 0.5, 0.75], ["P", "8g", 0.187, 0.2361, 0.6356]], "relaxed_in": "r²SCAN", "starting_structure": "a calculated one from the Open Quantum Materials Database"}, "values": {"band_gap_eV": 1.95, "gap_type": "indirect", "valence_top_at": "Γ", "conduction_bottom_at": "near k = (0, 0, 0.1)", "least_direct_gap_eV": 2.01, "least_direct_gap_at": "Γ", "band_gap_with_spin_orbit_eV": 1.94}, "ground_state": {"method": "r²SCAN", "program": "dft", "energy_above_hull_meV_per_atom": 65, "band_gap_eV": 1.64, "magnetic_order": "none"}, "notes_on_the_results": {"notes": ["At their nearest, the two edges' k-points lie 0.07 Å⁻¹ apart.", "The gap with spin–orbit coupling is HSE06's, less the 0.01 eV that the coupling takes from the gap in r²SCAN on this structure."]}, "run_times": {"this_property": ["HSE06 single point with band energies (8 atoms, 4×4×4 k-mesh, bands at 2 k-points): 10 s on 16 vCPUs (AMD EPYC).", "r²SCAN+SOC single point with band energies (8 atoms, 4×4×4 k-mesh, with a search for the band edges over many further k-points): 13 s on 16 vCPUs (AMD EPYC).", "Together these used 6.1 vCPU-minutes.", "Of these, the runs added for a study of the band edges with spin–orbit coupling (methods run: r²SCAN+SOC) used 3.5 vCPU-minutes.", "A calculation may also rest on runs that weren't added for it."]}}